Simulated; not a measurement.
{"formula": "Au9InBi2", "space_group": "P-1", "property": "Bader charges", "method": {"name": "r²SCAN, with Bader's analysis of the density", "program": "our DFT code", "known_error": "In our tests on over 100 crystals, our DFT code's and VASP's mean charges of an element differed by 0.01 e in the median, and by about 0.3 e at most, in perchlorates, where our DFT code's match a calculation with all the electrons."}, "notes": ["Sites are numbered by element in the order of the structure's list, and are given only where an element's atoms differ by 0.05 e or more.", "A Bader charge is not an oxidation state: in a salt it's usually smaller, and in an alloy it also counts how the atoms share the space.", "Our own script averages the atoms' charges, and gives any maximum of the density on a bond between two like atoms of a non-metal or metalloid to those atoms.", "Electrons between the atoms, as in an electride, count as an atom's unless the density has a maximum there.", "The values leave out spin–orbit coupling."], "caution": "The crystal's structure or ground state is in some doubt; see the notes after the results.", "structure": {"cell": {"a": 5.598, "b": 5.346, "c": 8.573, "alpha": 99.76, "beta": 92.26, "gamma": 100.07}, "sites": [["Au", "1a", 0, 0, 0], ["Au", "2i", 0.2826, 0.9263, 0.2889], ["Au", "2i", 0.1491, 0.4662, 0.8657], ["Au", "2i", 0.3392, 0.4243, 0.171], ["Au", "2i", 0.3594, 0.3049, 0.5708], ["In", "1d", 0.5, 0, 0], ["Bi", "2i", 0.1241, 0.7802, 0.6144]], "relaxed_in": "r²SCAN", "starting_structure": "a calculated one from the Alexandria database"}, "values": {"mean_charges_e": {"Au": -0.24, "In": 0.86, "Bi": 0.66}, "charges_of_unlike_sites_e": {"Au1": -0.28, "Au2": -0.31, "Au3": -0.17, "Au4": -0.19, "Au5": -0.29}, "mean_basin_volumes_Å3": {"Au": 20.5, "In": 17.5, "Bi": 23.2}}, "ground_state": {"method": "r²SCAN", "program": "our DFT code", "energy_above_hull_meV_per_atom": 57, "magnetic_order": "none"}, "notes_on_the_results": {"notes": ["The remaining notes are on the crystal's structure and ground state.", "The crystal's relaxation moved far from the starting structure."]}, "run_times": {"this_property": ["Our DFT code, r²SCAN single point with Bader charges (12 atoms, 378 k-points): 36 s on 16 vCPUs (AMD EPYC)."]}}